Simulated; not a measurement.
{"formula": "CaLaIrPd", "space_group": "F-43m", "property": "optical response and colour of a metal", "method": {"name": "r²SCAN", "program": "dft", "known_error": "In our tests on 21 metals, its reflectance near 633 nm missed the measured one by 4 percentage points in the median, but by 19 to 28 in copper, TiN and AuAl₂, and in an earlier test by 38 in VN."}, "notes": ["The spectrum is that of independent particles, without local fields or spin–orbit coupling. The free electrons' damping isn't calculated, but taken as 0.1 eV. The transitions between bands are smeared by 0.1 eV, and their lifetimes, which would smooth peaks and dips, are left out.", "A reflectance is a flat surface's at normal incidence, and the colour is that of its mirror reflection in daylight. They and ε are means over polarisations. The film is free-standing and has that mean ε, and the sunlight is AM1.5G. The sphere is far smaller than the wavelength, and a value for a range is a mean over photon energy.", "r²SCAN misplaces the f levels of La, so the transitions from or to them are unreliable.", "The lowest plasmon is taken as the first energy at which ε₁ rises through zero with an ε₂ under 2, or under 5 if that zero is sharp. The strongest peak of energy loss can lie far higher. Over 8 eV ε₁ often grazes zero, so the plasmon can be many eV wide, and another zero could have counted. Its energy hasn't been tested against measurement."], "structure": {"cell": {"a": 7.067}, "sites": [["Ca", "4a", 0, 0, 0], ["La", "4b", 0.5, 0.5, 0.5], ["Ir", "4c", 0.25, 0.25, 0.25], ["Pd", "4d", 0.75, 0.75, 0.75]], "relaxed_in": "r²SCAN", "starting_structure": "a calculated one from the Alexandria database"}, "values": {"unscreened_plasma_energy_of_free_electrons_eV": 2.07, "lowest_plasmon_eV": 10.98, "interband_onset_eV": null, "reflectance_percent": {"450 nm": 49, "550 nm": 53, "633 nm": 57, "650 nm": 57}, "permittivity_at_633_nm": {"ε1": -4.3, "ε2": 17}, "interband_ε2": {"0.5 eV": 86, "0.75 eV": 77, "1 eV": 51, "1.25 eV": 35, "1.5 eV": 29, "2 eV": 17, "3 eV": 10, "5 eV": 7.6}, "plasmonic_quality_−ε1/ε2_at_633_nm": 0.25, "colour_CIELAB": {"L*": 78, "a*": 2, "b*": 4, "C*": 4}, "sunlight_absorbed_by_an_opaque_piece_percent": 40, "daylight_through_a_10_nm_film_percent": 29, "absorption_of_a_small_sphere_in_water_um2_per_um3": {"400 to 700 nm": 20, "700 to 1350 nm": 4.7}, "mean_interband_ε2_from_800_to_2500_nm": 55}, "ground_state": {"method": "r²SCAN", "program": "dft", "energy_above_hull_meV_per_atom": 97, "magnetic_order": "none"}, "notes_on_the_results": {"notes": ["The mean ε₁ first rises through zero at 0.18 eV, but with an ε₂ of 86 that is too damped to count as a plasmon. The lowest zero that is sharp, or has little loss, is the plasmon at 10.98 eV.", "Up to 8 eV, the mean ε₂ of the transitions between bands has a local peak of 94 at 0.6 eV. It is already over 1 at 0.3 eV, the lowest energy that is looked at, so no onset is given. A clear window, in which it stays under 1 just above the plasmon, is looked for only where the plasmon lies under 5 eV.", "The absorption of a small sphere of it in water has no strong, clear peak between 0.5 and 5 eV, but rises to 66 μm² per μm³ by 5 eV. The sphere's plasmon needs ε₁ near −3.5 and a small ε₂."]}, "run_times": {"this_property": ["r²SCAN single point with independent-particle optics (4 atoms, 9×9×9 k-mesh, 83 bands, k·p interpolation between the k-points): 29 s on 4 vCPUs (Intel Xeon)."]}}